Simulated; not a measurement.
{"formula": "Rh2O3", "space_group": "R-3c", "property": "relaxed structure and ground state", "method": {"name": "LDA", "program": "dft", "in_general": "The crystal is relaxed with density functional theory in a plane-wave PAW code, using LDA, the local density approximation, with spin. DFT starts from a learned potential's guess (PET-MAD or PET-OMat) where that lies near the starting structure, and from the starting structure too where the guess goes far. A few collinear magnetic orders are tried wherever a moment survives, and the relaxation keeps the starting symmetry unless such an order lowers it. All this is at 0 K, for perfectly ordered crystals, without zero-point energy, spin–orbit coupling, a Hubbard U or long-range dispersion forces.", "caveats": ["Its PAW files were made for PBE, and in tests two programs' LDA formation energies typically differed by 0.01 eV per atom, and by 0.02 in oxides."]}, "values": {"volume_Å3_per_atom": 10.14, "density_g_per_cm3": 8.31, "formation_energy_eV_per_atom": -0.988, "band_gap_eV": 0.68, "least_direct_gap_eV": 0.91, "magnetic_order": "none"}, "structure": {"cell": {"a": 5.067, "c": 13.681}, "sites": [["Rh", "12c", 0, 0, 0.1505], ["O", "18e", 0.2996, 0, 0.25]], "relaxed_in": "LDA", "starting_structure": "a calculated one from the Materials Project", "before_relaxation": {"space_group": "R-3c", "cell": {"a": 5.143, "c": 13.887}, "sites": [["Rh", "12c", 0, 0, 0.1508], ["O", "18e", 0.2999, 0, 0.25]]}}, "notes_on_the_results": {"notes": ["Relaxed Rh₂O₃: space group R-3c, 10 atoms in the primitive cell, 10.14 Å³ per atom, 8.31 g/cm³", "Neighbours: Rh has 6 O (3 at 2.00 and 3 at 2.04 Å) [RhO₆ octahedron, angles 80 to 101°]. O has 4 Rh (2 at 2.00 and 2 at 2.04 Å). The shortest Rh–Rh distance is 2.72 Å.", "Formation energy: −0.988 eV per atom, from fcc Rh (space group Fm-3m) and O₂ molecules.", "Magnetism: no moments survive from a start with parallel spins.", "Band gap (LDA): 0.68 eV, indirect, from Γ to a point near k = (0.09, 0.45, 1). The least direct gap is 0.91 eV, at a point near k = (0, 0.15, 0.12). Here k is in the reciprocal axes of the conventional cell."]}, "run_times": {"this_calculation": ["LDA single point, 3 runs (10 atoms): from 4 s (8×8×8 k-mesh) to 7 s (108 k-points, spin-polarised) on 4 vCPUs, summing to 15 s.", "LDA relaxation (10 atoms, 6×6×6 k-mesh, 5 steps): 11 s on 4 vCPUs (AMD EPYC).", "LDA single point with band energies, 2 runs (10 atoms, 6×6×6 k-mesh): 5 s (bands at 28 k-points) and 11 s (bands at 162 k-points) on 4 vCPUs (Intel Xeon).", "Together these used 2.8 vCPU-minutes."]}}